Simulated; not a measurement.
{"formula": "AgInHfS3", "space_group": "Cmcm", "property": "effective masses", "method": {"name": "r²SCAN without spin–orbit coupling or phonons, as the bare bands' conductivity masses, averaged over each edge's carriers at 300 K", "program": "The DFT code and BoltzTraP2 26.3.1", "known_error": "In our tests against HSE06 with spin–orbit coupling, r²SCAN's mean masses were 8% off for the electrons of 12 semiconductors and 13% off for the holes of nine, which were mostly too light."}, "notes": ["A carrier's mass is the harmonic mean over directions.", "The distance to the next band is the least at one k-point, among the states within 0.1 eV of the edge.", "Coordinates of k are in the reciprocal axes of the conventional cell.", "The remaining notes are on the crystal's structure and ground state.", "r²SCAN puts Cu's and Ag's filled d levels too high, so such a compound's gap is typically 0.6 to 1.1 eV too narrow, and can close."], "values": {"electron_mass_mₑ": 0.49, "electron_masses_by_direction_mₑ": {"along a": 0.21, "along b": 0.94, "along c": 2.8}, "electron_density_of_states_mass_mₑ": 3.0, "effective_density_of_conduction_states_at_300_K_per_cm3": 1.3e+20, "conduction_bottom_at": "near k = (0.5, 0.5, 0.38)", "distance_to_the_next_conduction_band_eV": 0.0, "hole_mass_mₑ": 0.47, "hole_masses_by_direction_mₑ": {"along a": 0.35, "along c": 0.45, "along b": 0.82}, "hole_density_of_states_mass_mₑ": 1.3, "effective_density_of_valence_states_at_300_K_per_cm3": 3.7e+19, "valence_top_at": "zone-boundary point k = (0.5, 0.5, 0)", "distance_to_the_next_valence_band_eV": 0.69}, "structure": {"cell": {"a": 3.645, "b": 15.316, "c": 10.019}, "sites": [["Ag", "4c", 0, 0.3082, 0.25], ["In", "4c", 0, 0.6674, 0.25], ["Hf", "4a", 0, 0, 0], ["S", "4c", 0, 0.0406, 0.25], ["S", "8f", 0, 0.3871, 0.032]], "relaxed_in": "r²SCAN", "starting_structure": "a calculated one from the Open Quantum Materials Database"}, "ground_state": {"method": "r²SCAN", "program": "dft", "energy_above_hull_meV_per_atom": 71, "magnetic_order": "none"}, "run_times": {"this_property": ["r²SCAN single point with band energies, 2 runs (12 atoms, 40 k-points): 10 s (bands at 1 k-point) and 16 s (bands at 48 k-points) on 4 vCPUs (AMD EPYC).", "r²SCAN single point with band energies, 5 runs (12 atoms, 40 k-points): from 13 s (bands at 265 k-points) to 20 s (bands at 320 k-points) on 16 vCPUs (AMD EPYC), summing to 80 s.", "BoltzTraP2, band interpolation and Boltzmann transport (12 atoms, 5 bands, 753 irreducible k-points): 26 s on 4 vCPUs (AMD EPYC).", "Together these used 25 vCPU-minutes."]}}